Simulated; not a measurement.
{"formula": "CaPd5Sb2", "space_group": "Immm", "property": "Bader charges", "method": {"name": "r²SCAN, with Bader's analysis of the density", "program": "our DFT code", "known_error": "In our tests on over 100 crystals, our DFT code's and VASP's mean charges of an element differed by 0.01 e in the median, and by about 0.3 e at most, in perchlorates, where our DFT code's match a calculation with all the electrons."}, "notes": ["Sites are numbered by element in the order of the structure's list, and are given only where an element's atoms differ by 0.05 e or more.", "A Bader charge is not an oxidation state: in a salt it's usually smaller, and in an alloy it also counts how the atoms share the space.", "Our own script averages the atoms' charges, and gives any maximum of the density on a bond between two like atoms of a non-metal or metalloid to those atoms.", "Electrons between the atoms, as in an electride, count as an atom's unless the density has a maximum there.", "The values leave out spin–orbit coupling."], "values": {"mean_charges_e": {"Ca": 1.46, "Pd": -0.4, "Sb": 0.26}, "charges_of_unlike_sites_e": {"Pd1": -0.29, "Pd2": -0.42}, "mean_basin_volumes_Å3": {"Ca": 14.7, "Pd": 19.7, "Sb": 21.4}}, "structure": {"cell": {"a": 4.062, "b": 7.418, "c": 10.369}, "sites": [["Ca", "2a", 0, 0, 0], ["Pd", "2d", 0.5, 0, 0.5], ["Pd", "8l", 0, 0.1904, 0.3619], ["Sb", "4j", 0.5, 0, 0.2496]], "relaxed_in": "r²SCAN", "starting_structure": "a calculated one from the Alexandria database"}, "ground_state": {"method": "r²SCAN", "program": "our DFT code", "energy_above_hull_meV_per_atom": 90, "magnetic_order": "none"}, "run_times": {"this_property": ["Our DFT code, r²SCAN single point with Bader charges (8 atoms, 576 k-points): 21 s on 4 vCPUs (AMD EPYC)."]}}